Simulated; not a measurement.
{"formula": "Co2RuInC", "space_group": "P4/mmm", "property": "Mössbauer parameters", "of": {"nucleus": "99Ru"}, "method": {"name": "r²SCAN", "program": "dft", "known_error": "In our tests its isomer shifts missed 11 measured ones by 0.06 mm/s on average, of a range of 1.9."}, "notes": ["The parameters are for atoms at rest. Velocities are for the γ ray of 89.4 keV. The coupling is eQVzz, for the excited level's tabulated quadrupole moment Q of +231 mb (Stone, IAEA, INDC(NDS)-0833, 2021).", "The hyperfine field rests on the calculated magnetic order, leaves out its orbital and dipolar parts, which can be as large, and isn't given as a value. In our tests on two oxides, with parallel spins, it was 0.9 and 2.9 times the measured one.", "The isomer shift is against Ru metal, from the density at the nucleus by a straight line that is fitted to the measured shifts of 11 sites. Four of those are complex ions, which we calculated in salts of our own choice. We haven't compared this nucleus's calculated couplings with measured ones.", "Spin–orbit coupling is left out, which can move the gradients at and beside In. In our tests it moved some heavy elements' by next to nothing, and Bi's in Bi₂Se₃ by over half.", "The gradients are those of the magnetic state, whose order, uneven filling of the orbitals or slight distortion can give a site a gradient or an asymmetry that the structure's symmetry forbids.", "The remaining notes are on the crystal's structure and ground state.", "r²SCAN puts the magnetic metals Cr, Fe and Co too low in energy beside many of their compounds, so one that has been made can seem unstable, most of all where that element is among its competing phases.", "r²SCAN can give a metal moments that are too large, or that the real one lacks, and can choose the wrong order."], "values": {"sites": {"Ru": {"isomer_shift_mm_per_s": -0.49, "quadrupole_coupling_mm_per_s": -0.54, "Vzz_1e21_V_per_m2": -6.96, "asymmetry": 0, "Vzz_axis": "along c (towards a neighbouring C)", "contact_hyperfine_field_T": null}}}, "structure": {"cell": {"a": 3.876, "c": 4.029}, "sites": [["Co", "2e", 0, 0.5, 0.5], ["Ru", "1a", 0, 0, 0], ["In", "1c", 0.5, 0.5, 0], ["C", "1b", 0, 0, 0.5]], "relaxed_in": "r²SCAN", "starting_structure": "a calculated one from the Alexandria database"}, "ground_state": {"method": "r²SCAN", "program": "dft", "energy_above_hull_meV_per_atom": 128, "magnetic_order": "antiferromagnetic"}, "notes_on_the_results": {"notes": ["At Ru the calculation gives a contact hyperfine field of zero.", "By Löwdin's projections, Ru's d orbitals hold 7.40 electrons, and dxy + dx²−y² − (dxz + dyz)/2 − dz² is +0.54, with z along the axis of Vzz. These counts move charge from anions to cations, so they compare only between sites with like neighbours, and to about 0.03 electron. A positive imbalance makes Vzz more positive, but uneven p orbitals, which aren't counted, often outweigh it."]}, "run_times": {"this_property": ["r²SCAN single point with electric field gradients, 2 runs (10 atoms, spin-polarised): 25 s (1,536 k-points) and 29 s (3,150 k-points) on 16 vCPUs (AMD EPYC).", "r²SCAN single point (10 atoms, 726 k-points, spin-polarised): 1.8 min on 4 vCPUs (Intel Xeon).", "Together these used 21 vCPU-minutes."]}}